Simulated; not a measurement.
{"step": "Ir(acac)(CO)2* → Ir(CO)2* + acac*", "covered_by": "acac*, 4 in the cell, or 2.5 a nm²", "abbreviations": {"acac": "acetylacetonate, C5H7O2"}, "face": "Ir(111)", "about": "Part of a network of reactions for the thermal atomic layer deposition of Ir on itself. The slab was cut from the crystal at rev-vdW-DF2's lattice (a = 3.859 Å), and is 11.1 Å thick, with its lowest 67% of atoms held. In rev-vdW-DF2's tests of this slab with Cl, CO and an adatom, a finer k-mesh than the energies' moved an energy of adsorption by up to 0.02 eV (1.0%), a wider cell (where the site was the same) by 0.05 eV (2.3%), and more held layers by 0.06 eV (2.9%), where the percentages are of those energies' mean size.", "method": "Plane-wave PAW DFT in our DFT code. rev-vdW-DF2 made the structures and vibrations, from starts that learned potentials proposed, and r²SCAN+rVV10, optB88-vdW and RPBE are single points on those structures. optB88-vdW is close kin to rev-vdW-DF2, so their agreement shows little. RPBE has no dispersion, so it binds large fragments too weakly, to the slab and to each other. A star marks what is adsorbed. Energies are electronic, with no zero-point energy unless they say so. PET-MAD ran with D3 dispersion. The slab is Ir150, with its lowest 100 atoms held, in a cell of 1.61 nm² by 30 Å, with a dipole correction. Its k-mesh is 2×2 shifted for structures and 3×3 shifted for energies, which are extrapolated from a Gaussian smearing of 0.2 eV. Each energy had a search for lower electronic states. rev-vdW-DF2's also tested for a magnet, and the other methods have spin only where it found one. In a bond or a structure the slab's atoms are marked (s) and the layer's (l), and z is from the slab's highest atom under the layer alone. Atoms count as bonded within 1.22 times the sum of their covalent radii plus 0.1 Å, and hollows of different stacking aren't told apart. Wavenumbers are with the slab held still, so by the reduced mass the stretch of a bond to one of its atoms is too low, by up to about half where that atom is much the lighter. The layer is held still too, so the stretch of a heavy atom's bond to one of its light atoms can be several times too low. The layer's copies are spectators, and whatever the equation names is added to them. Every structure has that same count, which stay whole on the slab but are arranged anew, and its energy is taken against the layer alone, as its own search arranged it, which needn't be the lowest way. What is added can squeeze the spectators into the rest of a small cell, which can cost more than on a wide face at this coverage. Only a metal atom that is added, bare or in a complex, may bond to spectators, and not if one of its ligands is their like. Any other bond to one counts as another species, and so as another step. Whether such a layer would form, or last at a process's temperature, isn't tested here. Each reactant and product is at its lowest found, in a cell of its own with the whole layer. But Ir(acac)(CO)2* was sought by landing the free molecule, so a lower form may lie behind a barrier. A path may pass through such a form, and the values still count from the given one.", "the_layer_alone_in_rev-vdW-DF2": {"copies_by_their_bonds": {"C to 1 Ir (×2); O to 1 Ir (×2)": 3, "C to 1 Ir; O to 1 Ir (×2)": 1}}, "search": "The learned potential PET-MAD began 32 scans, tried tops in 96 further arrangements of the spectators, and refined the lowest. DFT tried 2 of its lowest paths, and a lower one may exist. Moves between sites, of the spectators too, are taken to be faster than the step.", "known_errors": ["Against 15 barriers of small molecules on Ru, Rh, Ir and NiAl, derived from measurements (three are those of functionals that match molecular beams, one of them RPBE), the mean absolute error was 0.41 eV (46% of the mean size) in rev-vdW-DF2, 0.50 (55%) in r²SCAN+rVV10, 0.35 (39%) in optB88-vdW and 0.16 (18%) in RPBE. On average rev-vdW-DF2 put the 7 from the gas 0.56 eV (77%) too low, the 5 splittings on the surface 0.29 eV (31%) too low and the 3 recombinations 0.28 eV (22%) too high. In rev-vdW-DF2, 29 differences between them of over 0.2 eV (0.87 on average) were 58% off, and 86% had the right sign. So rev-vdW-DF2 missed our pass mark (0.2 eV and 25%, with differences under 50% off and 85% right in sign). RPBE met it. Trends between faces are barely tested. No measured case had a halogen, a precursor or a large ligand, or was on Mo or a silicide.", "In all 26 whole reactions that were checked against tabulated enthalpies (of metal halides, carbonyls and RuO₄), all four methods put the way from the gaseous precursor to the film too far uphill, by a mean 1.6 to 1.9 eV a molecule (47% to 57% of the mean size). Their spread doesn't show this error, and how it's shared among the steps is unknown.", "That check is of clean faces. Among spectators only two values were checked, water's binding among O on Ru and CO's barrier to burning among O on Rh (with 0.44 of a layer, against the measured 0.5), and the mean absolute error was 0.18 eV (20% of the mean size) in rev-vdW-DF2, 0.33 (37%) in r²SCAN+rVV10, 0.18 (21%) in optB88-vdW and 0.27 (30%) in RPBE. These are too few for a pass.", "A lower arrangement may exist. A fragment that is no step's reactant has seldom had such a start.", "Of 161 random states and tops on covered faces, a search twice as long from another seed found one lower by over 0.1 eV for 29 (18%), by 1.12 eV at most, and only a higher one for 25. It found one for 1 of the 2 that had none.", "In 14 random cases with no spin in the narrower cells, VASP's r²SCAN+rVV10 gave the saddles' heights over their two ends within 0.008 eV of this program's on average (1.0% of their mean size), and 0.04 eV at worst."], "outcome": "The top is a saddle that was converged on DFT's forces, with a negative curvature along its mode. DFT relaxations from its two sides gave the structures before and after it. Those could stop at 0.05 eV/Å, so either may be a shelf and no true minimum. It's the highest point of a path of several stages, not all of which DFT followed. The reactants are still whole on both sides of this saddle, so it only changes how they're bound. A further search went on from there towards the products, and its top lies 0.17 eV lower in rev-vdW-DF2.", "top_above_the_reactants_eV": {"covered": {"rev-vdW-DF2": 1.18, "r²SCAN+rVV10": 1.09, "optB88-vdW": 1.35, "RPBE": 2.19, "range": "1.10 eV, 76% of their mean size (0.26 eV without RPBE)"}, "clean": {"rev-vdW-DF2": 1.16, "r²SCAN+rVV10": 1.17, "optB88-vdW": 1.21, "RPBE": 1.47}}, "top_above_the_free_molecule_eV": {"covered": {"rev-vdW-DF2": -0.29, "r²SCAN+rVV10": -0.99, "optB88-vdW": -0.34, "RPBE": 3.68, "range": "4.67 eV, 352% of their mean size (0.70 eV without RPBE)", "signs": "differ, but only by RPBE's"}, "clean": {"rev-vdW-DF2": -1.83, "r²SCAN+rVV10": -2.4, "optB88-vdW": -1.79, "RPBE": 0.5}}, "rise_of_the_top_from_the_clean_face_eV": {"rev-vdW-DF2": 1.53, "r²SCAN+rVV10": 1.4, "optB88-vdW": 1.45, "RPBE": 3.17, "range": "1.77 eV, 94% of their mean size (0.13 eV without RPBE)", "signs": "agree"}, "entrance": {"about": "A rough estimate of what it costs to get through the layer. PET-MAD pressed the molecule through the layer onto the slab and lifted it off in several ways, and DFT relaxed only the highest point of the lowest one or two, with the height of its centre held and springs that keep its bonds from stretching far, which can raise it. A point whose layer then moved by over 0.8 Å is passed over, so the easiest way in may be lower. It lay 2.8 Å from the slab. That is no saddle, it includes any rearranging of the layer, and the factor has no entropy. In rev-vdW-DF2 it takes 1.0 eV/Å to hold it there, so it's on a steep slope, and the top lies elsewhere. The layer moved by up to 0.5 Å in that relaxation, so a point further in may lie higher.", "above_the_free_molecule_eV": {"rev-vdW-DF2": 0.91, "r²SCAN+rVV10": 0.47, "optB88-vdW": 0.76, "RPBE": 4.06, "range": "3.59 eV, 232% of their mean size (0.44 eV without RPBE)", "signs": "agree"}, "°C": [200, 300, 400], "log10_Boltzmann_factor": {"rev-vdW-DF2": [-9.7, -8.0, -6.8], "r²SCAN+rVV10": [-5.0, -4.1, -3.5], "optB88-vdW": [-8.1, -6.7, -5.7], "RPBE": [-43.2, -35.7, -30.4], "range": [38.2, 31.6, 26.9], "range_without_RPBE": [4.7, 3.9, 3.3]}}, "rates": {"about": "By transition-state theory, at kT/h over the highest in free energy of the top and the two sides, with no tunnelling, diffusion or count of equivalent paths. Where two fragments meet, a constant is per site, and is to be multiplied by both coverages. The adsorbate's atoms vibrate harmonically on a rigid slab, with imaginary modes and those under 50 cm⁻¹ raised to that, which understates the entropy of what is loosely bound. They leave out the layer's own vibrations and the entropy of its arrangements. The products apart have no energy here, so no rise to them is counted.", "°C": [200, 300, 400], "forward": {"rev-vdW-DF2_zero_point_change_to_the_top_eV": -0.05, "rev-vdW-DF2_prefactor_over_the_top_at_300_°C_per_s": "2.4e+12", "log10_rate_constant_per_s": {"rev-vdW-DF2": [0.3, 2.4, 3.9], "r²SCAN+rVV10": [1.3, 3.2, 4.6], "optB88-vdW": [-1.5, 0.9, 2.6], "RPBE": [-10.5, -6.5, -3.7], "range": [11.8, 9.7, 8.3], "range_without_RPBE": [2.8, 2.3, 2.0]}}, "from_the_gas": {"about": "Of an ideal gas that is trapped at every collision, and then either leaves or takes this step, on 15 sites a nm². It assumes a free way to where the path begins, which may be a ready hole in the layer, so the real chance may be orders of magnitude lower, as by the entrance's factor.", "collisions_per_site_and_s_at_10_Pa": [4300.0, 3900.0, 3600.0], "log10_chance_per_collision_if_the_way_in_is_free": {"rev-vdW-DF2": [-4.5, -5.0, -5.3], "r²SCAN+rVV10": [0.0, 0.0, -0.3], "optB88-vdW": [-4.0, -4.6, -5.0], "RPBE": [-46.8, -39.9, -35.0], "range": [46.8, 39.9, 34.7], "range_without_RPBE": [4.5, 5.0, 5.0]}}}, "in_rev-vdW-DF2": {"apart": {"Ir(acac)(CO)2*": "Ir to 3 Ir; C to 1 Ir (×2)"}, "along_the_path": {"before": {"eV_against_the_top_on_the_structures_mesh": -0.02, "parting_Ir1–O7_Å": 2.12, "bonded": "Ir to 3 Ir; C to 1 Ir (×3); O to 1 Ir"}, "top": {"eV_against_the_top_on_the_structures_mesh": 0.0, "parting_Ir1–O7_Å": 2.12, "bonded": "Ir to 3 Ir; C to 1 Ir (×3); O to 1 Ir"}, "after": {"eV_against_the_top_on_the_structures_mesh": -0.31, "parting_Ir1–O7_Å": 2.15, "bonded": "Ir to 3 Ir; C to 1 Ir (×3); O to 1 Ir (×2)"}}, "at_the_top": {"bonds_to_the_slab_Å": {"Ir1–Ir(s)": [2.69, 2.85, 2.88], "C6–Ir(s)": [2.25], "O7–Ir(s)": [2.03], "C8–Ir(s)": [2.14], "C16–Ir(s)": [2.11]}, "own_bonds_Å": {"C2–C6": 1.53, "Ir1–O7": 2.12, "C6–O7": 1.39, "C6–C8": 1.53, "C8–C10": 1.49, "C10–C11": 1.51, "C10–O15": 1.24, "Ir1–C16": 1.9, "C16–O17": 1.21, "Ir1–C18": 1.83, "C18–O19": 1.17}, "bader_charge_e": -0.88, "bader_charges_e": {"Ir1": 0.59, "C2": 0.01, "C6": 0.43, "O7": -1.0, "C8": -0.12, "C10": 0.89, "C11": -0.01, "O15": -1.11, "C16": 0.75, "O17": -1.13, "C18": 0.85, "O19": -1.15}, "work_function_eV": {"the_layer_alone": 3.68, "with_it": 3.74}, "wavenumbers_cm-1": "76i 54 60 79 84 107 113 114 139 142 166 175 208 235 253 272 308 372 393 427 448 453 484 500 506 550 585 607 630 652 797 867 920 954 967 991 1011 1074 1114 1148 1310 1324 1339 1404 1416 1420 1434 1559 1650 1900 2898 2934 2996 3007 3055 3058 3064", "to_the_nearest_spectators_Å": ["H9–H(l) 1.75", "H13–H(l) 2.07", "O7–O(l) 2.58"], "structure_Å": "Ir1 0.00 0.00 2.25; C2 -3.81 0.50 3.34; H3 -2.98 0.37 4.07; H4 -4.54 1.18 3.80; H5 -4.27 -0.48 3.17; C6 -3.20 1.06 2.06; O7 -2.05 0.32 1.81; C8 -2.87 2.55 2.07; H9 -3.70 3.14 2.46; C10 -1.66 2.97 2.83; C11 -1.90 4.06 3.85; H12 -2.69 3.74 4.56; H13 -2.27 4.96 3.33; H14 -0.98 4.30 4.40; O15 -0.51 2.50 2.72; C16 1.88 0.14 1.98; O17 2.96 0.12 2.51; C18 0.06 -0.59 3.98; O19 0.19 -0.92 5.10; Ir(s) -0.08 -1.72 -0.06; Ir(s) -1.47 0.60 -0.12; Ir(s) 1.33 0.59 -0.01; Ir(s) -4.17 0.66 0.07; Ir(s) -2.82 3.02 -0.01; H(l) -5.22 2.28 2.51; H(l) -3.26 6.71 2.86; O(l) -2.91 -2.11 2.01"}}, "notes": ["In RPBE the reactant lies above the free molecule at this structure, so barriers and rates from that state mean little there."], "run_times": ["a search for a fragment's layers with the learned potential PET-MAD (276 atoms): 7,503 s on 16 vCPUs (AMD EPYC).", "anneals by molecular dynamics, and relaxations with a learned potential, and not DFT (206 atoms): 128 s on one shared H100.", "relaxations with a learned potential, and not DFT (206 atoms): 2 s on one shared H100.", "rev-vdW-DF2 relaxation of a slab in our DFT code, 4 runs (206 atoms): 404 to 790 s each on 16 vCPUs (AMD EPYC, Intel Xeon).", "rev-vdW-DF2 single point on a slab in our DFT code, with a search for lower electronic states, 3 runs (206 to 225 atoms): 926 to 1,358 s each on 32 vCPUs (AMD EPYC, Intel Xeon).", "a search for a fragment's poses with the learned potential PET-MAD (169 atoms): 3,458 s on 16 vCPUs (AMD EPYC).", "a search for a step's saddles with the learned potential PET-MAD, 3 runs (169 to 225 atoms): 4,315 to 7,015 s each on 16 vCPUs (AMD EPYC, Intel Xeon).", "a search for a fragment's poses among spectators with the learned potential PET-MAD (225 atoms): 4,028 s on 16 vCPUs (Intel Xeon).", "rev-vdW-DF2 search for a saddle and its ends in our DFT code, with the learned potential PET-MAD choosing the steps, 2 runs (225 atoms): 2,900 to 5,877 s each on 16 vCPUs (AMD EPYC, Intel Xeon).", "r²SCAN+rVV10 single point on a slab in our DFT code, with a search for lower electronic states, 2 runs (206 to 225 atoms): 497 to 624 s each on 32 vCPUs (AMD EPYC).", "optB88-vdW single point on a slab in our DFT code, with a search for lower electronic states, 2 runs (206 to 225 atoms): 201 to 234 s each on 32 vCPUs (AMD EPYC).", "RPBE single point on a slab in our DFT code, with a search for lower electronic states, 2 runs (206 to 225 atoms): 182 to 644 s each on 32 vCPUs (Intel Xeon).", "rev-vdW-DF2 single point on a slab in our DFT code, with a search for lower electronic states (206 atoms): 206 s on 16 vCPUs (Intel Xeon).", "rev-vdW-DF2 force constants of an adsorbate by finite differences in our DFT code, 4 runs (225 atoms): 1,699 to 2,338 s each on 16 vCPUs (AMD EPYC, Intel Xeon)."]}